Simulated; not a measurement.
{"reaction": "[Ru(H₂O)₆]³⁺ + C₄H₅NO₄²⁻ ⇌ [Ru(C₄H₅NO₄)(H₂O)₃]⁺ + 3 H₂O", "what": "Binding of C₄H₅NO₄²⁻, to give Ru(III) with 1 × L-aspartate, at a net charge of +1", "ligand": {"name": "L-aspartate", "as_a_neutral_molecule": "C₄H₇NO₄", "SMILES_without_its_movable_protons,_and_with_its_donors_numbered": "[NH2:1][C@@H](CC([O-:4])=[O:5])C([O-:2])=[O:3]"}, "about": "An equilibrium in water at 25 °C and infinite dilution, of the sort that decides what wet etches, cleans and polishes dissolve and keep in solution. A complex here has one central atom, and is given in its lowest form found, with whatever number of bound waters that has. Ions and ligands are crossed to fill series, so many of these species would really precipitate, polymerise or react further, or form too slowly to be seen, and none of that is considered.", "series": ["Binding of C₄H₅NO₄²⁻, to give M(III) with 1 × L-aspartate, at a net charge of +1", "Binding of L, with a charge of −2, to give Ru(III) with 1 × L, at a net charge of +1", "Binding of C₄H₅NO₄²⁻, to give Ru(III) with n × L-aspartate, at a net charge of +3 − 2n"], "method": {"solvent": "There are two models of the water, both inside a continuum. The fuller one gives each solute 12 explicit outer waters, beyond any that are bound to its centre. The other has no outer waters. The continuum has no hydrogen bonds, and hydrates small or highly charged ions too weakly, so without outer waters a reaction that neutralises charge is often too favourable by many powers of ten.", "structures": "The learned potential OrbMol-v2, with a cheap continuum and corrections from DFT, searched the number of bound waters, the donors, the protons' places, the shape and the conformation. The lowest forms were then relaxed in B3LYP-D4 by PySCF, in C-PCM water with SMD's radii, with def2-SVP on H to F, def2-TZVP on heavier atoms (less the main groups' f functions), and diffuse functions on N, chalcogens and halogens. They were ranked by their free energy in ωB97M-V, the main method, less 8 kJ/mol for each bound water, which is our estimate of its gain from outer waters. The lowest was given outer waters, as were any close second and any likely form with one or two more bound waters, which may last only among outer ones. The lowest of those was then taken, by that method and the potential's vibrations, or by DFT's own where those were in doubt. It's used in every method. The model with no outer waters uses the form from which that cluster was begun, which needn't be its own lowest. Except under its clusters, a species is described below as it is with no outer waters.", "outer_waters": "The learned potential searched about 250 arrangements of the outer waters on that form, and B3LYP-D4 relaxed the whole of the likeliest cluster in which the solute keeps its protons and ligands. Its vibrations are from one-sided differences of DFT's forces, less the potential's estimate of their anharmonic error. A solute X has the chemical potential of X(H₂O)₁₂, less that of (H₂O)₁₂ at a twelfth of the liquid's concentration. One minimum so stands for the liquid's many arrangements. Bound waters may come off as it relaxes, which leaves more than 12 outer ones, and those further ones are subtracted at water's own chemical potential. The solute's conformation isn't searched again among the waters, so it may keep an inner hydrogen bond that they would really open. A free ligand, or an ion with only water's ligands, usually has the mean of two or three independent searches. Any CCSD(T) value with outer waters is ωB97M-V's, plus what CCSD(T) changes in the reaction without them, in which each proton is for this counted as H₃O⁺ less H₂O. There is none if a species has another form among the waters.", "free_energies": "All methods share the terms for nuclear motion: a rigid rotor with B3LYP-D4's unscaled harmonic vibrations, from differences of its forces, with Grimme's free-rotor entropy for modes under about 100 cm⁻¹. Small imaginary wavenumbers, which waters' nearly free turns often give, count as real. The terms include the spin's multiplicity and the symmetry number, which for a complex and its clusters is that of its donors on the nearest ideal polyhedron, halved if it's chiral and its ligand isn't. A linear complex has the whole molecule's, if that is larger. Other forms, conformers and orbital degeneracy aren't counted. Solutes are at 1 mol/L, and water is the pure liquid.", "energies": "Final energies are single points by PySCF, in the def2-TZVPD basis with density fitting, in SMD's continuum of water at 25 °C, with SMD18's radii for Br and I and at least 2 Å for each metal. Elements past Kr have def2's scalar-relativistic core potentials, and there is no other relativity, no spin–orbit coupling and no counterpoise correction. The second continuum is C-PCM, with 1.2 times the van der Waals radii (1.32 Å for H, and at least 2.4 Å for metals) and no surface tensions. The values in a vacuum are on the same structures. There most ions with two or more negative charges don't bind their last electrons, which only the basis holds in. Open shells are unrestricted. Several fillings of the centre's open shell were tried where its levels lie close.", "water": "With outer waters, a water molecule's chemical potential is the step from (H₂O)₁₂ to (H₂O)₁₃, by the means of about 16 searches of each. Without them, it's that of one molecule in the continuum, at 55.34 mol/L.", "properties": "Charges, spins and Wiberg's bond orders are of ωB97M-V's orbitals in SMD, in intrinsic atomic orbitals that are built on the free atoms' Hartree–Fock orbitals. The frontier levels are that calculation's too, where the lowest empty one is often a diffuse state, and the dipole is about the centre of mass.", "tests": "Of 464 species that were searched again with twice the starts, 13 came out over 14 kJ/mol lower with outer waters, which is 2.5 powers of ten in a constant, and 13 as much higher. The largest fall was 25 kJ/mol. Of 925 searches of outer waters on ions that had several, 1 ended over 25 kJ/mol above their middle one, or the lower of two. Such a stray is left out, but wouldn't be noticed in a complex with a ligand, which nearly always has only one. In 189 reactions with no outer waters, ωB97M-V/def2-QZVPPD was 2.9 kJ/mol from the main method on average (4.2% of their free energies' mean size). In 189 reactions with no outer waters, ωB97M-V by Psi4 was 0.9 kJ/mol from the main method on average (1.3% of their free energies' mean size).", "runs": "The runs below include those on rival forms, whose warnings needn't apply to the forms that are used."}, "results": [{"model": "with 12 outer waters", "equation": "[Ru(H₂O)₆]³⁺ + C₄H₅NO₄²⁻ ⇌ [Ru(C₄H₅NO₄)(H₂O)₃]⁺ + 3 H₂O", "known_error": "Against 553 binding constants that were measured, or follow from measured constants, ωB97M-V's values with 12 outer waters were 2.5 powers of ten off on average (50% of their mean size), with a mean error of +1.8. The other methods' average misses were: PBE0-D3(BJ) 3.3, r²SCAN-D4 2.9, CCSD(T) 2.5 (on 131). Between like-charged cases that differ only in the ion or the ligand, the 2741 changes were off by 67% of their measured mean size, and 92% of the 1754 of a power of ten or more had the right sign. Within one oxidation state, the 2708 changes were off by 67% of their measured mean size, and 92% of the 1736 of a power of ten or more had the right sign. The check of ωB97M-V, whose marks were 2 powers of ten, 50% and 85%, was missed. For the 80 with a ligand that we class, like this one, as binding by three or more donors, the mean error was +6.2, with a standard deviation of 4.0. For the 22 with this case's charges, the mean error was +1.6, with a standard deviation of 1.7. Too few have this ion or this ligand to give an error for those.", "scatter": "Independent searches of one solute's outer waters scatter by about 6 kJ/mol, which here is a standard deviation of about 1.3 in the value.", "log₁₀ K of binding": {"ωB97M-V": 20.6, "PBE0-D3(BJ)": 23.5, "r²SCAN-D4": 22.5}, "agreement": "The 3 methods agree in sign, and span 2.9, or 14% of ωB97M-V's value. They share the structures and the model of the water, whose errors aren't in that spread."}, {"model": "with no outer waters", "equation": "[Ru(H₂O)₆]³⁺ + C₄H₅NO₄²⁻ ⇌ [Ru(C₄H₅NO₄)(H₂O)₃]⁺ + 3 H₂O", "known_error": "Against 553 binding constants that were measured, or follow from measured constants, ωB97M-V's values with no outer waters were 9.3 powers of ten off on average (185% of their mean size), with a mean error of +9.3. The other methods' average misses were: PBE0-D3(BJ) 10.0, r²SCAN-D4 10.1, LC-ωPBE-D3(BJ) 10.4, CCSD(T) 9.1 (on 188). Between like-charged cases that differ only in the ion or the ligand, the 2741 changes were off by 121% of their measured mean size, and 93% of the 1754 of a power of ten or more had the right sign. Within one oxidation state, the 2708 changes were off by 120% of their measured mean size, and 93% of the 1736 of a power of ten or more had the right sign. The check of ωB97M-V, whose marks were 2 powers of ten, 50% and 85%, was missed. For the 80 with a ligand that we class, like this one, as binding by three or more donors, the mean error was +16.8, with a standard deviation of 9.9. For the 22 with this case's charges, the mean error was +14.4, with a standard deviation of 6.3. Too few have this ion or this ligand to give an error for those.", "log₁₀ K of binding": {"ωB97M-V": 42.6, "PBE0-D3(BJ)": 45.0, "r²SCAN-D4": 45.1, "LC-ωPBE-D3(BJ)": 44.4}, "agreement": "The 4 methods agree in sign, and span 2.5, or 6% of ωB97M-V's value. They share the structures and the model of the water, whose errors aren't in that spread.", "in_another_continuum": {"ωB97M-V in C-PCM": 59.7}}], "free_energy's_parts_kJ_per_mol": {"ωB97M-V energy in a vacuum": -2466.4, "ωB97M-V SMD solvation": 2270.7, "B3LYP-D4 nuclear motion, with spin and symmetry": -47.6, "total with no outer waters": -243.3, "ωB97M-V change to the model with outer waters": 125.9, "total with 12 outer waters": -117.4}, "species": [{"species": "[Ru(H₂O)₆]³⁺", "spin": "doublet", "spins_tried": ["doublet"], "ωB97M-V_⟨S²⟩": 0.752, "coordination_number": 6, "shape": "octahedral", "bonds_to_the_centre": [{"donor": "H₂O", "B3LYP-D4_lengths_Å": [2.025, 2.026, 2.033, 2.034, 2.084, 2.084], "ωB97M-V_bond_orders": [0.41, 0.41, 0.41, 0.41, 0.35, 0.35]}], "ωB97M-V_charges_e": {"Ru": 1.47, "H₂O, on average": 0.26}, "ωB97M-V_spin_on_the_centre": 0.92, "most_positive_proton": {"on": "O", "ωB97M-V_charge_e": 0.459, "B3LYP-D4_bond_length_Å": 0.975}, "ωB97M-V_levels_eV": {"highest filled": -10.667, "lowest empty": -1.834}, "ωB97M-V_dipole_D": 0.03, "ωB97M-V_SMD_solvation_energy_kJ_per_mol": -1990.6, "B3LYP-D4_zero_point_energy_kJ_per_mol": 409.2, "symmetry_number": 24, "searched": {"relaxations by the learned potential": 396, "constitutions ranked by DFT": 6, "forms that DFT began to relax": 10}, "its_clusters_with_outer_waters": [{"hydrogen_bonds_given_to_the_outer_waters": 12, "hydrogen_bonds_taken_from_them": 2, "ωB97M-V_charge_on_them_e": 0.99, "B3LYP-D4_bonds_to_the_centre_Å": {"H₂O": [2.018, 2.02, 2.039, 2.05, 2.105, 2.11]}, "ωB97M-V_chemical_potential_less_that_with_no_outer_waters_kJ_per_mol": -108.7}, {"hydrogen_bonds_given_to_the_outer_waters": 12, "hydrogen_bonds_taken_from_them": 2, "ωB97M-V_charge_on_them_e": 0.98, "B3LYP-D4_bonds_to_the_centre_Å": {"H₂O": [2.026, 2.027, 2.041, 2.057, 2.096, 2.103]}, "ωB97M-V_chemical_potential_less_that_with_no_outer_waters_kJ_per_mol": -104.3}, {"hydrogen_bonds_given_to_the_outer_waters": 12, "hydrogen_bonds_taken_from_them": 2, "ωB97M-V_charge_on_them_e": 1.02, "B3LYP-D4_bonds_to_the_centre_Å": {"H₂O": [2.021, 2.027, 2.031, 2.058, 2.094, 2.121]}, "ωB97M-V_chemical_potential_less_that_with_no_outer_waters_kJ_per_mol": -104.6}]}, {"species": "C₄H₅NO₄²⁻", "spin": "singlet", "most_positive_proton": {"on": "N", "ωB97M-V_charge_e": 0.29, "B3LYP-D4_bond_length_Å": 1.021}, "ωB97M-V_most_negative_donor's_charge_e": -0.79, "ωB97M-V_levels_eV": {"highest filled": -8.941, "lowest empty": 1.129}, "ωB97M-V_dipole_D": 2.37, "ωB97M-V_SMD_solvation_energy_kJ_per_mol": -837.8, "B3LYP-D4_zero_point_energy_kJ_per_mol": 254.8, "symmetry_number": 1, "searched": {"relaxations by the learned potential": 220, "constitutions ranked by DFT": 1, "forms that DFT began to relax": 4}, "its_clusters_with_outer_waters": [{"hydrogen_bonds_given_to_the_outer_waters": 0, "hydrogen_bonds_taken_from_them": 10, "ωB97M-V_charge_on_them_e": -0.73, "ωB97M-V_chemical_potential_less_that_with_no_outer_waters_kJ_per_mol": -39.3}, {"hydrogen_bonds_given_to_the_outer_waters": 0, "hydrogen_bonds_taken_from_them": 10, "ωB97M-V_charge_on_them_e": -0.72, "ωB97M-V_chemical_potential_less_that_with_no_outer_waters_kJ_per_mol": -39.4}, {"hydrogen_bonds_given_to_the_outer_waters": 0, "hydrogen_bonds_taken_from_them": 9, "ωB97M-V_charge_on_them_e": -0.73, "ωB97M-V_chemical_potential_less_that_with_no_outer_waters_kJ_per_mol": -26.5}]}, {"species": "[Ru(C₄H₅NO₄)(H₂O)₃]⁺", "spin": "doublet", "spins_tried": ["doublet"], "ωB97M-V_⟨S²⟩": 0.753, "coordination_number": 6, "shape": "octahedral", "opposite_each_other": ["H₂O and amine N of C₄H₅NO₄", "H₂O and carboxyl O (like atom 2) of C₄H₅NO₄", "H₂O and carboxyl O (like atom 4) of C₄H₅NO₄"], "bonds_to_the_centre": [{"donor": "carboxyl O (like atom 4) of C₄H₅NO₄", "B3LYP-D4_lengths_Å": [1.983], "ωB97M-V_bond_orders": [0.52]}, {"donor": "carboxyl O (like atom 2) of C₄H₅NO₄", "B3LYP-D4_lengths_Å": [1.992], "ωB97M-V_bond_orders": [0.51]}, {"donor": "amine N of C₄H₅NO₄", "B3LYP-D4_lengths_Å": [2.06], "ωB97M-V_bond_orders": [0.48]}, {"donor": "H₂O", "B3LYP-D4_lengths_Å": [2.086, 2.089, 2.154], "ωB97M-V_bond_orders": [0.32, 0.32, 0.26]}], "ωB97M-V_charges_e": {"Ru": 1.32, "C₄H₅NO₄": -0.92, "H₂O, on average": 0.2}, "ωB97M-V_spin_on_the_centre": 0.92, "most_positive_proton": {"on": "O", "ωB97M-V_charge_e": 0.45, "B3LYP-D4_bond_length_Å": 0.973}, "ωB97M-V_levels_eV": {"highest filled": -9.707, "lowest empty": -1.086}, "ωB97M-V_dipole_D": 20.54, "ωB97M-V_SMD_solvation_energy_kJ_per_mol": -465.3, "B3LYP-D4_zero_point_energy_kJ_per_mol": 472.2, "symmetry_number": 1, "searched": {"relaxations by the learned potential": 528, "constitutions ranked by DFT": 64, "forms that DFT began to relax": 18}, "other_forms": [{"form": "[Ru(C₄H₆NO₄)(OH)(H₂O)₃]⁺", "spin": "doublet", "shape": "octahedral", "donors": {"amine N of C₄H₆NO₄": 1, "carboxyl O (like atom 2) of C₄H₆NO₄": 1, "OH": 1, "H₂O": 3}, "the_ligands'_movable_protons_are_on": {"carboxyl O (like atom 4)": 1}, "free_energy_above_it_with_no_outer_waters_kJ_per_mol": {"ωB97M-V": 25.4, "PBE0-D3(BJ)": 27.4, "r²SCAN-D4": 24.0, "LC-ωPBE-D3(BJ)": 31.7}}], "B3LYP-D4_harmonic_wavenumbers_cm⁻¹": "62 68 81 130 141 143 147 158 165 171 178 211 249 272 311 347 370 379 396 402 422 460 483 491 533 562 577 638 699 719 741 753 776 801 848 884 913 957 1015 1085 1165 1177 1226 1284 1324 1342 1366 1378 1395 1588 1596 1601 1610 1659 1708 3061 3115 3128 3444 3506 3713 3718 3724 3791 3794 3795", "B3LYP-D4_atoms_Å": "Ru 0.000 0.000 0.000; N -0.324 -0.010 2.035; C -1.740 -0.431 2.174; C -2.664 0.757 1.889; C -2.521 1.497 0.561; O -1.511 1.263 -0.236; O -3.368 2.339 0.259; C -1.992 -1.579 1.188; O -1.264 -1.537 0.099; O -2.841 -2.437 1.391; H 0.295 -0.676 2.511; H -0.173 0.896 2.492; H -1.942 -0.792 3.191; H -2.509 1.513 2.676; H -3.712 0.434 1.975; O 1.367 1.579 -0.054; O 0.223 -0.064 -2.141; O 1.603 -1.330 0.113; H 1.550 1.966 -0.929; H 1.214 2.321 0.556; H -0.012 -0.925 -2.527; H -0.345 0.582 -2.595; H 1.974 -1.565 0.981; H 2.354 -1.175 -0.486", "its_clusters_with_outer_waters": [{"hydrogen_bonds_given_to_the_outer_waters": 7, "hydrogen_bonds_taken_from_them": 5, "ωB97M-V_charge_on_them_e": 0.36, "B3LYP-D4_bonds_to_the_centre_Å": {"carboxyl O (like atom 2) of C₄H₅NO₄": [2.009], "carboxyl O (like atom 4) of C₄H₅NO₄": [2.021], "amine N of C₄H₅NO₄": [2.066], "H₂O": [2.045, 2.085, 2.157]}, "ωB97M-V_chemical_potential_less_that_with_no_outer_waters_kJ_per_mol": -42.1}], "the_first_cluster's_B3LYP-D4_atoms_Å": "Ru 0.000 0.000 0.000; N -0.002 -0.030 2.066; C -1.337 -0.560 2.429; C -2.385 0.557 2.350; C -2.455 1.389 1.078; O -1.631 1.189 0.094; O -3.322 2.271 0.996; C -1.687 -1.711 1.478; O -1.160 -1.616 0.281; O -2.432 -2.625 1.807; H 0.739 -0.636 2.433; H 0.138 0.909 2.490; H -1.336 -0.955 3.454; H -2.207 1.268 3.172; H -3.387 0.137 2.522; O 1.253 1.656 -0.181; O -0.158 -0.015 -2.151; O 1.623 -1.236 -0.138; H 1.611 1.767 -1.101; H 0.837 2.536 0.096; H 0.012 -0.905 -2.581; H -1.042 0.332 -2.453; H 2.201 -1.299 0.678; H 2.201 -1.181 -0.950; O 2.983 -1.175 2.110; H 3.769 -1.735 2.207; H 3.319 -0.252 1.988; O 0.583 -2.324 -3.203; H 1.522 -2.143 -3.004; H 0.277 -2.960 -2.510; O 2.920 2.833 3.802; H 3.281 3.731 3.754; H 3.216 2.391 2.971; O -2.524 1.153 -2.534; H -2.398 2.052 -2.910; H -2.443 1.292 -1.567; O 0.224 2.661 3.126; H 0.153 3.154 2.281; H 1.159 2.784 3.408; O 3.033 -1.095 -2.388; H 2.915 -0.153 -2.645; H 3.989 -1.256 -2.360; O 2.034 1.447 -2.736; H 1.156 1.003 -2.806; H 2.064 2.125 -3.428; O -2.229 4.352 -0.516; H -2.723 3.607 -0.103; H -2.209 4.160 -1.478; O 0.163 3.889 0.594; H -0.711 4.098 0.152; H 0.711 4.682 0.502; O -0.532 -3.858 -1.222; H 0.085 -4.384 -0.691; H -0.797 -3.111 -0.639; O 3.482 1.436 1.505; H 4.280 1.647 0.997; H 2.730 1.539 0.877; O -2.112 3.810 -3.291; H -2.780 4.263 -3.831; H -1.264 4.020 -3.713"}], "run_times": ["a search by a learned potential (OrbMol-v2, with a cheap continuum), with single points by B3LYP-D4 in C-PCM water in PySCF, 3 runs (3 to 19 atoms): 18 to 195 s each on 8 vCPUs (AMD EPYC).", "relaxation of the likeliest forms by B3LYP-D4 in C-PCM water, in PySCF, 3 runs (14 to 19 atoms): 170 to 863 s each on 8 vCPUs (AMD EPYC, Intel Xeon).", "a search by a learned potential (OrbMol-v2, with a cheap continuum), with single points and forces by B3LYP-D4 in C-PCM water in PySCF (19 atoms): 160 s on 8 vCPUs (Intel Xeon).", "relaxation of the likeliest forms by B3LYP-D4 in C-PCM water, in PySCF (3 atoms): 17 s on 4 vCPUs (AMD EPYC).", "vibrations by B3LYP-D4 in C-PCM water, in PySCF, 2 runs (3 to 14 atoms): 5 to 383 s each on 4 vCPUs (AMD EPYC).", "def2-TZVPD single points in PySCF, in four functionals in SMD water, and in ωB97M-V also in C-PCM and a vacuum, 12 runs (3 to 24 atoms): 11 to 2,014 s each on 4 vCPUs (AMD EPYC, Intel Xeon).", "vibrations by B3LYP-D4 in C-PCM water, in PySCF, 2 runs (19 to 24 atoms): 388 to 1,326 s each on 16 vCPUs (AMD EPYC).", "a search of outer waters by a learned potential (OrbMol-v2, with a cheap continuum), 7 runs (50 to 60 atoms): 809 to 1,204 s each on 32 vCPUs (AMD EPYC).", "relaxation with outer waters by B3LYP-D4 in C-PCM water, in PySCF, 6 runs (50 to 55 atoms): 674 to 1,447 s each on 16 vCPUs (AMD EPYC, Intel Xeon).", "vibrations with outer waters by B3LYP-D4 in C-PCM water, in PySCF, 20 runs (50 to 60 atoms): 1,086 to 2,669 s each on 32 vCPUs (AMD EPYC, Intel Xeon).", "def2-TZVPD single points in PySCF, in three functionals in SMD water, 6 runs (50 to 55 atoms): 799 to 2,246 s each on 16 vCPUs (AMD EPYC, Intel Xeon).", "a search by a learned potential (OrbMol-v2, with a cheap continuum), with single points by B3LYP-D4 in C-PCM water in PySCF (14 atoms): 105 s on 16 vCPUs (AMD EPYC).", "a search by a learned potential (OrbMol-v2, with a cheap continuum), with single points and forces by B3LYP-D4 in C-PCM water in PySCF, 2 runs (30 atoms): 1,817 to 2,401 s each on 16 vCPUs (Intel Xeon).", "relaxation of the likeliest forms by B3LYP-D4 in C-PCM water, in PySCF, 2 runs (27 to 30 atoms): 1,961 to 1,995 s each on 16 vCPUs (AMD EPYC, Intel Xeon).", "def2-TZVPD single points in PySCF, in four functionals in SMD water, and in ωB97M-V also in C-PCM and a vacuum, 3 runs (27 atoms): 1,043 to 1,166 s each on 8 vCPUs (AMD EPYC).", "vibrations by B3LYP-D4 in C-PCM water, in PySCF (27 atoms): 576 s on 32 vCPUs (AMD EPYC).", "relaxation with outer waters by B3LYP-D4 in C-PCM water, in PySCF (60 atoms): 1,878 s on 32 vCPUs (AMD EPYC).", "def2-TZVPD single points in PySCF, in three functionals in SMD water (60 atoms): 1,697 s on 32 vCPUs (AMD EPYC)."]}